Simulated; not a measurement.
{"formula": "LiBO2", "space_group": "P2_1/c", "property": "refractive index and optical absorption", "method": {"name": "r²SCAN by independent particles, moved to HSE06's gap, without excitons, local fields, phonons or spin–orbit coupling", "program": "dft", "known_error": "In our tests on 54 crystals with direct gaps over 1.2 eV, it missed the refractive index measured below the gap by 3% on average, while Abbe numbers were about a quarter too high, and absorption near the edge was often only half the measured."}, "notes": ["The onsets share the error of HSE06's gap. In our tests on 19 crystals other than halides to which it gave over 6 eV, HSE06 missed the measured gap, mostly an edge of absorption, by 0.65 eV on average, and was usually too narrow.", "The remaining notes are on the crystal's structure and ground state.", "A real form can lie above another if it is made at high pressure or temperature. DFT can also misrank two forms, as r²SCAN puts rutile above anatase, and hcp Co above bcc.", "The gap in r²SCAN is typically 20 to 30% too narrow, by our tests."], "structure": {"cell": {"a": 5.819, "b": 4.354, "c": 6.412, "beta": 114.88}, "sites": [["Li", "4e", 0.0654, 0.2123, 0.1546], ["B", "4e", 0.3751, 0.6756, 0.2271], ["O", "4e", 0.144, 0.724, 0.6819], ["O", "4e", 0.415, 0.1441, 0.7411]], "relaxed_in": "r²SCAN", "starting_structure": "a measured one from the Crystallography Open Database"}, "values": {"refractive_index_at_long_wavelengths": 1.57, "electronic_permittivity": 2.45, "refractive_index_at_589_nm": 1.58, "refractive_index_at_589_nm_by_polarisation": {"at 10° from c": 1.51, "along b": 1.59, "nearly perpendicular to the bc plane": 1.63}, "birefringence_at_long_wavelengths": 0.12, "birefringence_at_589_nm": 0.124, "abbe_number": 76, "onset_of_direct_absorption_at_1_per_μm_eV": 7.58, "onset_above_band_gap_eV": 0.11, "onset_of_direct_absorption_at_10_per_μm_eV": 8.65, "direct_absorption_at_589_nm_per_μm": 0, "efficiency_of_an_ideal_solar_cell_0.5_μm_thick_by_direct_absorption_percent": 0.0}, "ground_state": {"method": "r²SCAN", "program": "dft", "energy_above_hull_meV_per_atom": 16, "magnetic_order": "none"}, "notes_on_the_results": {"notes": ["Every transition is moved up by 1.21 eV, which makes the least direct gap 7.46 eV, as in HSE06. That is also its band gap.", "The transition across r²SCAN's least direct gap, at Γ, is allowed: its Kane energy 2|p|²/m is 1.16 eV, as a mean over polarisations.", "Some polarisation reaches 1 per μm at 7.48 eV, and at 8.13 eV all of them do, a spread of 0.65 eV. The first polarisation lies along b and the last at 9° from a, 90° apart.", "Up to 14 eV, the mean ε₂, smoothed by 0.1 eV, has peaks of 2.8 at 9.7 eV and 2.6 at 12.3 eV.", "The remaining notes are on the crystal's structure and ground state.", "The crystal lies 16 meV per atom above another structure of this formula, a measured one (COD 9009881) in space group I-42d."]}, "run_times": {"this_property": ["HSE06 single point with band energies (16 atoms, 48 k-points, bands at 6 k-points): 11 s on 16 vCPUs (AMD EPYC).", "r²SCAN single point with independent-particle optics (16 atoms, 120 k-points, 60-point k-mesh for the optics, 76 bands, k·p interpolation between the k-points): 40 s on 4 vCPUs (AMD EPYC).", "r²SCAN single point with independent-particle optics (16 atoms, 120 k-points, 1 k-point for the optics, 28 empty bands): 11 s on 4 vCPUs (AMD EPYC).", "Together these used 6.3 vCPU-minutes."]}}